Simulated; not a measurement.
{"formula": "Y5Sc3", "space_group": "Cmmm", "property": "orbital make-up of the electronic states", "method": {"name": "r²SCAN, with Löwdin's projections of the states", "program": "our DFT code", "known_error": "In our tests on 61 crystals, our DFT code and VASP agreed within 0.05 eV on a centre and 1 point on a share nine times in ten, but another choice of orbitals often changes a share by 10 to 60% of itself, and typically moves a centre by 0.1 eV, or by 0.3 for an early metal's d and 0.7 for a metal's p."}, "notes": ["Our DFT code projects the states on free atoms' orbitals, made orthogonal by Löwdin's method, and our own script averages over energy, so counts and shares are approximate.", "A shell's centre is the mean energy of the middle 80% of its filled states, over all its element's atoms, and its marks are the means around their 10% and 90% points. Its count includes its share of the bonds, so a formally empty shell has one too.", "Energies are from the Fermi level, and states are counted down to −17 eV. A shell may have gaps between its marks, so its centre is a mean and needn't be a level. Weight in a distant band can pull a mark far out, and the centre too.", "Densities of states are of both spins, and are converged to about 5%, except beside narrow peaks and in dips. Those at the Fermi level are averaged over about 0.1 eV, so beside a steep edge they take in its tail.", "The rest of the states lies in shells that aren't named, such as most elements' outer s, or in no orbital, as between the atoms. Most metals' empty p shells aren't projected on, so their neighbours' counts and shares take in part of that weight.", "The d shells of Y and Sc are wide enough to take in part of the neighbours' states, so their weight in the filled states and at the Fermi level can be too high.", "The remaining notes are on the crystal's structure and ground state.", "r²SCAN can give a metal moments that are too large, or that the real one lacks, and can choose the wrong order."], "structure": {"cell": {"a": 9.49, "b": 10.187, "c": 5.077}, "sites": [["Y", "2a", 0, 0, 0], ["Y", "4e", 0.25, 0.25, 0], ["Y", "4h", 0.2568, 0, 0.5], ["Sc", "2b", 0.5, 0, 0], ["Sc", "4j", 0, 0.2545, 0.5]], "relaxed_in": "r²SCAN", "starting_structure": "a calculated one from the Alexandria database"}, "values": {"filled_shells": {"Y 4d": {"electrons_per_atom": 2.2, "centre_eV": -0.92, "lower_mark_eV": -2.1, "upper_mark_eV": -0.2}, "Sc 3d": {"electrons_per_atom": 1.7, "centre_eV": -0.81, "lower_mark_eV": -1.8, "upper_mark_eV": -0.2}}, "states_at_the_fermi_level_per_eV_per_atom": 1.31, "mean_states_per_eV_per_atom_in_ranges_from_the_fermi_level": {"−1.5 to 0 eV": 1.26, "−0.3 to 0 eV": 1.34, "0 to 0.3 eV": 1.07, "0 to 1.5 eV": 1.62}, "shares_at_the_fermi_level_percent": {"Y 4d": 58, "Sc 3d": 26, "the rest": 16}, "states_at_the_fermi_level_per_eV_per_atom_of_its_element": {"Y 4d": 1.21, "Sc 3d": 0.9}}, "ground_state": {"method": "r²SCAN", "program": "our DFT code", "energy_above_hull_meV_per_atom": 86, "magnetic_order": "antiferromagnetic"}, "notes_on_the_results": {"notes": ["Within 1.5 eV of the Fermi level the density of states, per eV and atom and averaged over about 0.1 eV, is highest (2.46) at +1.40 eV. Within 1.5 eV of the Fermi level it is lowest (0.80) at the lower end of that range."]}, "run_times": {"this_property": ["Our DFT code, r²SCAN single point with density of states (16 atoms, 112 k-points, 637-point k-mesh for the density of states, spin-polarised): 2.3 min on 16 vCPUs (Intel Xeon)."]}}